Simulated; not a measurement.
{"formula": "Ti4ZnC2Bi", "space_group": "P-6m2", "property": "electric field gradients and quadrupole couplings", "method": {"name": "r²SCAN", "program": "dft", "known_error": "In our tests on 74 crystals, 83 quadrupole couplings of various elements lay typically 10% from the measured ones, and within 25% four times in five, though small ones can be far off."}, "notes": ["The gradients are for atoms at rest. Vzz is the tensor's principal value of largest size. A coupling is the size of eQVzz/h, for the isotope's tabulated quadrupole moment Q (Stone, IAEA, INDC(NDS)-0833, 2021, and for Bi arXiv:2503.19488). A site's number counts its element's sites in the structure's order. The gradients are calculated with harder PAW data than usual, which can change the gradients at elements other than Bi by about a tenth.", "Spin–orbit coupling is left out, which can move the gradients at and beside Bi. In our tests it moved some heavy elements' by next to nothing, and Bi's in Bi₂Se₃ by over half."], "caution": "Some of these results are doubtful; see the notes after them.", "values": {"sites": {"Ti1": {"Vzz_1e21_V_per_m2": 3.11, "asymmetry": 0.0, "isotope": "49Ti", "quadrupole_coupling_size_MHz": 18.6, "highest_NQR_line_MHz": 3.98}, "Ti2": {"Vzz_1e21_V_per_m2": 2.26, "asymmetry": 0.0, "isotope": "49Ti", "quadrupole_coupling_size_MHz": 13.5, "highest_NQR_line_MHz": 2.89}, "Zn": {"Vzz_1e21_V_per_m2": -10.2, "asymmetry": 0.0, "isotope": "67Zn", "quadrupole_coupling_size_MHz": 30.0, "highest_NQR_line_MHz": 9.0}, "C": {"Vzz_1e21_V_per_m2": 0.21, "asymmetry": 0.0}, "Bi": {"Vzz_1e21_V_per_m2": -61.6, "asymmetry": 0.0, "Vzz_axis": "along c", "isotope": "209Bi", "quadrupole_coupling_size_MHz": 628, "highest_NQR_line_MHz": 105}}}, "structure": {"cell": {"a": 3.172, "c": 13.596}, "sites": [["Ti", "2g", 0, 0, 0.3233], ["Ti", "2h", "1/3", "2/3", 0.1615], ["Zn", "1a", 0, 0, 0], ["C", "2i", "2/3", "1/3", 0.2435], ["Bi", "1d", "1/3", "2/3", 0.5]], "relaxed_in": "r²SCAN", "starting_structure": "a calculated one from the Open Quantum Materials Database"}, "ground_state": {"method": "r²SCAN", "program": "dft", "energy_above_hull_meV_per_atom": 94, "magnetic_order": "none"}, "notes_on_the_results": {"notes": ["By Löwdin's projections, Bi's p orbital along the axis of Vzz holds 1.41 electrons, and the two across it 1.06 each on average. These counts move charge from anions to cations, so they compare only between sites with like neighbours, and to about 0.03 electron. In our tests such counts followed large changes of a gradient, but not always those of about 10%.", "At Ti1, Ti2, Zn and C, a coarser mesh of k-points may change the gradient by up to a quarter, or by 0.04 × 10²¹ V/m² where it is small."]}, "run_times": {"this_property": ["r²SCAN single point with electric field gradients (8 atoms, 4,056 k-points, 800 eV cutoff): 37 s on 16 vCPUs (AMD EPYC).", "r²SCAN single point with electric field gradients (8 atoms, 2,000 k-points, 800 eV cutoff): 38 s on 4 vCPUs (AMD EPYC).", "r²SCAN single point (8 atoms, 1,024 k-points): 26 s on 4 vCPUs (AMD EPYC).", "Together these used 14 vCPU-minutes."]}}